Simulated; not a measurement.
{"formula": "BaAg2AsS4", "space_group": "I222", "property": "relaxed structure and formation energy", "method": {"name": "r²SCAN+rVV10", "program": "dft"}, "notes": ["A learned potential took the relaxation's first steps, and DFT finished it. No distortion of lower symmetry was looked for, except any that an order of spins or orbitals brings, so the crystal may be unstable against one.", "In our tests the cohesive energies of 22 transition metals missed by 0.4 eV per atom on average, and a compound carries its elements' errors in proportion.", "Our list of phases has no other structure of this formula, so none was compared.", "Its gap is called direct or indirect in the zone of the magnetic cell, which is twice as large as the crystal's primitive cell and folds its bands.", "r²SCAN+rVV10 can choose the wrong magnetic order, or give one to a crystal that really has none."], "caution": "Some of these results are doubtful; see the notes after them.", "structure": {"cell": {"a": 6.737, "b": 7.07, "c": 8.031}, "sites": [["Ag", "4i", 0, 0, 0.3075], ["Ba", "2b", 0.5, 0, 0], ["As", "2d", 0, 0.5, 0], ["S", "8k", 0.1959, 0.3065, 0.1666]], "relaxed_in": "r²SCAN+rVV10", "before_relaxation": {"source": "a calculated one from the Alexandria database", "space_group": "I222", "cell": {"a": 6.722, "b": 7.246, "c": 8.247}, "sites": [["Ag", "4i", 0, 0, 0.31], ["Ba", "2b", 0.5, 0, 0], ["As", "2d", 0, 0.5, 0], ["S", "8k", 0.195, 0.3101, 0.1685]]}}, "values": {"formation_energy_eV_per_atom": -0.691, "energy_above_hull_meV_per_atom": 95, "cohesive_energy_eV_per_atom": 3.68, "band_gap_eV": 0.12, "gap_is_direct": false, "least_direct_gap_eV": 0.23, "density_g_per_cm3": 4.83, "volume_Å3_per_atom": 23.91, "magnetic_order": "antiferromagnetic", "kind_of_order_is_decided_in_this_method": true, "net_moment_μB_per_formula_unit": 0.0, "dimensions_of_bonding": 3, "is_polar": false, "nearest_neighbours_Å": {"As–S": 2.32, "Ag–S": 2.47, "Ba–S": 3.27}, "neighbours": {"Ag": "4 S (2 at 2.47 and 2 at 2.78 Å, the nearest two 170° apart) and 1 Ag at 3.09 Å [AgS₄, with angles of 90, 94, 132 and 170°]", "Ba": "8 S (4 at 3.27 and 4 at 3.28 Å) [BaS₈ triangular dodecahedron]", "As": "4 S at 2.32 Å [AsS₄ tetrahedron]", "S": "1 As at 2.32 Å, 2 Ag at 2.47 and 2.78 Å and 2 Ba at 3.27 and 3.28 Å"}, "shortest_distances_of_other_pairs_Å": {"Ag–Ba": 3.86}, "lowest_mixture_of_other_formulas": [{"formula": "Ag7AsS6", "space_group": "P2_13", "share_of_atoms": 0.368, "formation_energy_eV_per_atom": -0.14, "structure_is_from": "the Materials Project"}, {"formula": "Ba2As2S5", "space_group": "Pca2_1", "share_of_atoms": 0.281, "formation_energy_eV_per_atom": -1.307, "structure_is_from": "the Materials Project"}, {"formula": "Ba3As2S8", "space_group": "P2_1/c", "share_of_atoms": 0.235, "formation_energy_eV_per_atom": -1.333, "structure_is_by_analogy": true}, {"formula": "BaAg8S5", "space_group": "P2_1/m", "share_of_atoms": 0.115, "formation_energy_eV_per_atom": -0.47, "structure_is_from": "the Materials Project"}], "energy_above_that_mixture_meV_per_atom": 95}, "notes_on_the_results": {"notes": ["The hull is built from a list of measured and predicted phases of these elements, in the same method. Most of those were relaxed by a learned potential and then loosely by DFT, which in a few left the potential's cell as it was. Unlike the crystal, the competing phases and elements weren't searched for opposed orders of spins that no one atom holds, which could lower some of them.", "Through its 4 S, Ag shares edges with 4 Ba, and corners with 4 Ag (Ag–S–Ag 142°) and 4 As. Through its 8 S, Ba shares edges with 8 Ag and 2 As, and corners with 8 Ba and 4 As. Through its 4 S, As shares edges with 2 Ba, and corners with 8 Ag and 4 Ba.", "The formation energy is relative to fcc Ag, bcc Ba, grey As and orthorhombic S₈.", "Each spin is spread over several atoms or lies between them. The spin density's absolute value adds up to 0.96 μB per formula unit, and the moments within atomic spheres, without their signs, to 0.57. The state that counts as parallel spins has a net moment of 0.93 μB per formula unit.", "In r²SCAN+rVV10, a gap as narrow as this crystal's is often half the real one, or less.", "In a separate calculation of its elastic constants at 0 K, a strain lowered the structure's energy, so it came out mechanically unstable. These values are for it undistorted. That separate calculation had parallel spins, on the nearly identical structure to which they relax."], "on_the_method": {"known_error": "On compounds with a large volume per atom in our tests, it missed measured formation enthalpies by 0.06 eV per atom and volumes by 1.7% on average. Its competing phases and elements may have used any of our builds. Put on one zero, their energies agreed within 0.13 meV per atom in nine of ten, but about one magnetic run in fifty ended in another state."}}, "run_times": {"relaxation_and_ground_state": ["The learned potential PET-MAD, first guess at the structure, which DFT may not use (8 atoms): 12 s on 4 vCPUs (AMD EPYC).", "r²SCAN+rVV10 single point, 6 runs (8 atoms): from 12 s (192 k-points, light settings) to 23 s (192 k-points, spin-polarised, light settings) on 4 vCPUs (AMD EPYC), summing to 1.8 min.", "r²SCAN+rVV10 single point, 6 runs: from 13 s (8 atoms, 500 k-points) to 22 s (16 atoms, 96 k-points, spin-polarised, light settings) on 16 vCPUs (AMD EPYC), summing to 1.8 min.", "r²SCAN+rVV10 relaxation, 2 runs (8 atoms, 192 k-points): 12 s (5 steps) and 29 s (spin-polarised, 6 steps) on 16 vCPUs (AMD EPYC).", "r²SCAN+rVV10 single point, 17 runs (spin-polarised): from 23 s (8 atoms, 96 k-points, light settings) to 18 min (16 atoms, 256 k-points) on 4 vCPUs (Intel Xeon), summing to 70 min.", "r²SCAN+rVV10 single point with band energies, 2 runs (16 atoms, 256 k-points, spin-polarised): 96 s (bands at 29 k-points) and 2.4 min (bands at 107 k-points) on 16 vCPUs (Intel Xeon).", "Together these used 6.5 vCPU-hours."]}}